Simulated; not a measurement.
{"formula": "GdNi4B", "space_group": "P6/mmm", "property": "electric field gradients and quadrupole couplings", "method": {"name": "r²SCAN", "program": "our DFT code", "known_error": "In our tests on 74 crystals, none a known magnet or with a U, 83 quadrupole couplings lay typically 10% from the measured ones, but small ones can be far off, and in four salts with nearly degenerate d orbitals Fe's Mössbauer splittings were mostly 1.6 to 3 times too large."}, "notes": ["The gradients are for atoms at rest. Vzz is the tensor's principal value of largest size. A coupling is the size of eQVzz/h, for the isotope's tabulated quadrupole moment Q (Stone, IAEA, INDC(NDS)-0833, 2021). A site's number counts its element's sites in the structure's order.", "Spin–orbit coupling is left out, which can move the gradients at and beside Gd. In our tests it moved some heavy elements' by next to nothing, and Bi's in Bi₂Se₃ by over half.", "The gradient at Gd1 and Gd2 is less sure than the known error says: in our tests on three metals, Gd's was 0.4 to 1.6 times the measured one.", "The gradients are those of the magnetic state, whose order, uneven filling of the orbitals or slight distortion can give a site a gradient or an asymmetry that the structure's symmetry forbids. Where it makes a site's atoms differ, the largest is given. An NQR line leaves out the hyperfine field of that order, which would split it.", "The remaining notes are on the crystal's structure and ground state.", "r²SCAN can choose the wrong magnetic order in a metal."], "caution": "Some of these results are doubtful; see the notes after them.", "structure": {"cell": {"a": 4.966, "c": 6.889}, "sites": [["Gd", "1a", 0, 0, 0], ["Gd", "1b", 0, 0, 0.5], ["Ni", "2c", "1/3", "2/3", 0], ["Ni", "6i", 0.5, 0, 0.2922], ["B", "2d", "1/3", "2/3", 0.5]], "relaxed_in": "r²SCAN", "starting_structure": "a calculated one from the Materials Project"}, "values": {"sites": {"Gd1": {"Vzz_1e21_V_per_m2": 14.2, "asymmetry": 0.0, "isotope": "155Gd", "quadrupole_coupling_size_MHz": 437, "highest_NQR_line_MHz": 218}, "Gd2": {"Vzz_1e21_V_per_m2": 20.9, "asymmetry": 0.0, "isotope": "155Gd", "quadrupole_coupling_size_MHz": 642, "highest_NQR_line_MHz": 321}, "Ni1": {"Vzz_1e21_V_per_m2": -1.03, "asymmetry": 0.0, "isotope": "61Ni", "quadrupole_coupling_size_MHz": 4.03, "highest_NQR_line_MHz": 2.01}, "Ni2": {"Vzz_1e21_V_per_m2": -3.45, "asymmetry": 0.09, "isotope": "61Ni", "quadrupole_coupling_size_MHz": 13.5, "highest_NQR_line_MHz": 6.77}, "B": {"Vzz_1e21_V_per_m2": -0.52, "asymmetry": 0.0, "Vzz_axis": "along c", "isotope": "11B", "quadrupole_coupling_size_MHz": 0.51, "highest_NQR_line_MHz": 0.255}}}, "ground_state": {"method": "r²SCAN", "program": "our DFT code", "energy_above_hull_meV_per_atom": 0, "magnetic_order": "ferromagnetic"}, "notes_on_the_results": {"notes": ["By Löwdin's projections, B's p orbital along the axis of Vzz holds 1.01 electrons, and the two across it 0.90 each on average. These counts move charge from anions to cations, so they compare only between sites with like neighbours, and to about 0.03 electron. In our tests an imbalance of under 0.2 electron followed the gradient poorly.", "The gradient at Ni1 and Ni2 is less sure than the known error says. In our repeats of gradients over 0.3 × 10²¹ V/m² that passed our other checks, our DFT code's and VASP's sizes differed by over a quarter at 17 of 48 sites of Ni and 12 of 44 of Ir, against 4% of all others.", "At Gd1, Gd2, Ni1 and Ni2, a coarser mesh of k-points may change the gradient by up to a quarter, or by 0.04 × 10²¹ V/m² where it is small."]}, "run_times": {"this_property": ["Our DFT code, r²SCAN single point with electric field gradients, 2 runs (12 atoms, spin-polarised): 26 s (700 k-points) and 42 s (1,521 k-points) on 16 vCPUs (AMD EPYC).", "Our DFT code, r²SCAN single point (12 atoms, 800 k-points, spin-polarised): 39 s on 16 vCPUs (AMD EPYC).", "Together these used 29 vCPU-minutes."]}}